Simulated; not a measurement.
{"formula": "Ni19Ge12", "space_group": "C2", "property": "surface energy and work function", "of": {"face": "(1 1 0)", "terminations": ["Ni5Ge3, with NiGe at 0.15 Å beneath it as cut", "Ni6Ge2, with NiGe2 at 0.20 Å beneath it as cut"]}, "method": {"name": "r²SCAN on a slab", "program": "dft", "known_error": "In our r²SCAN tests, work functions were 0.2 eV too low on average and up to 0.7 (37 faces of 16 crystals), and five elements' mean surface energies within 21% of measurement; compounds' are untested."}, "notes": ["The slab has no spin, so any moment that Ni would take up at the face is left out.", "The surface stress is rough: in our test on one face of a metal, it went from 0.8 to 1.9 N/m with the mesh and the thickness.", "The cut breaks 31.6 Ni–Ge (2.32 to 2.85 Å) and 15.1 Ni–Ni (2.53 to 2.66 Å) bonds per nm², for the two new faces together.", "The slab's two sides differ, so its energy and stress are their means, and any pair of numbers is in the order of the terminations.", "The slab is bare and stoichiometric. A learned potential (PET-OMat) chose its cut and starting positions, from which r²SCAN relaxed it, with its middle held. A reconstruction may have been missed, and no other thickness was tried."], "structure": {"cell": {"a": 11.53, "b": 6.644, "c": 9.98, "beta": 90.02}, "sites": [["Ni", "2a", 0, 0, 0], ["Ni", "4c", -0.0007, 0.3291, 0.2417], ["Ni", "4c", 0.0046, 0.67, 0.626], ["Ni", "4c", 0.0126, 0.6636, 0.8773], ["Ni", "4c", 0.1591, 0.1526, 0.6257], ["Ni", "4c", 0.1602, 0.161, 0.374], ["Ni", "4c", 0.1658, 0.8267, 0.2478], ["Ni", "4c", 0.1702, 0.4976, 0.4995], ["Ni", "4c", 0.172, 0.1479, 0.8768], ["Ni", "4c", 0.1778, 0.1732, 0.1238], ["Ge", "2a", 0, 0.35, 0], ["Ge", "2b", 0, 0.3075, 0.5], ["Ge", "4c", 0.0154, 0.9795, 0.7524], ["Ge", "4c", 0.1492, 0.8449, 0.4979], ["Ge", "4c", 0.1683, 0.5241, 0.7478], ["Ge", "4c", 0.1754, 0.8233, 0.0041], ["Ge", "4c", 0.1817, 0.4791, 0.2518]], "relaxed_in": "r²SCAN", "starting_structure": "a calculated one from the Materials Project", "slab": {"atoms": 62, "thickness_A": 11.5, "surface_cell": {"a": 6.65, "b": 9.98, "gamma": 90.0}}}, "values": {"mean_surface_energy_J_per_m2": 1.48, "work_function_eV": [4.9, 4.85], "mean_tensile_surface_stress_averaged_over_directions_N_per_m": 2.4, "outer_atoms_move_out_from_slab_middle_A": [{"Ni": {"least": -0.22, "greatest": 0.01}, "Ge": {"least": -0.13, "greatest": 0.2}}, {"Ni": {"least": -0.26, "greatest": 0.09}, "Ge": {"least": 0.01, "greatest": 0.16}}]}, "ground_state": {"method": "r²SCAN", "program": "dft", "energy_above_hull_meV_per_atom": 1, "magnetic_order": "none"}, "notes_on_the_results": {"notes": ["Another cut of this face gives 1.5 J/m², as the mean of its two sides."]}, "run_times": {"this_property": ["The learned potential PET-OMat, first guess at the structure, which DFT may not use (31 atoms): 9 s on 4 vCPUs (Intel Xeon).", "The learned potential PET-OMat, screening and relaxations of candidate slabs, 3 runs (at most 112 atoms): from 39 s (1 face) to 4.0 min (11 faces) on 16 vCPUs (AMD EPYC), summing to 5.5 min.", "r²SCAN relaxation in a fixed cell (62 atoms, 24 k-points, cell with vacuum, 6 steps): 4.2 min on 16 vCPUs (AMD EPYC).", "r²SCAN relaxation in a fixed cell (62 atoms, 24 k-points, cell with vacuum, 5 steps): 8 s on one H100 GPU.", "r²SCAN single point (62 atoms, 54 k-points, cell with vacuum): 5.7 min on 16 vCPUs (Intel Xeon).", "r²SCAN single point, 3 runs: from 8 s (62 atoms, 54 k-points, cell with vacuum) to 10 s (31 atoms, 648 k-points) on one H100 GPU, summing to 27 s.", "r²SCAN relaxation in a fixed cell, 3 runs (62 atoms, cell with vacuum): from 2.4 min (24 k-points, 4 steps) to 3.6 min (36 k-points, 5 steps) on 16 vCPUs (AMD EPYC), summing to 9.2 min.", "r²SCAN single point, 4 runs: from 1.9 min (31 atoms, 567 k-points) to 4.5 min (62 atoms, 81 k-points, cell with vacuum) on 16 vCPUs (AMD EPYC), summing to 12 min.", "Together these used 9.8 vCPU-hours and 35 s of an H100.", "These runs were for 5 cuts of its faces together."]}}